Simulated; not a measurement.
{"formula": "Y2NCl3", "space_group": "Pbcn", "property": "dielectric response", "method": {"name": "r²SCAN perturbation theory, at 0 K", "program": "dft", "known_error": "In our tests against measurements, in r²SCAN, electronic permittivities of main-group and closed-shell compounds were typically 4% too high (65 crystals), and static ones under 20 were 4% off (85, mostly measured at room temperature)."}, "notes": ["The indices and the reflectance, at normal incidence, hold well below the gap and above the vibrations, and the polarisability is by Clausius and Mossotti's relation. A single permittivity is a mean over directions, and the single index and the reflectance follow from the mean electronic permittivity. The principal indices are listed lowest first, and the birefringence is their spread.", "Tensors have x along a and y in the plane of a and b, and a Born tensor is that of the atom at its site's listed position, with a row for each direction of the field. An element's sites are numbered in the structure's order.", "The listed frequencies are harmonic, at Γ and transverse, with each degenerate set given once. Stability away from Γ wasn't calculated.", "The remaining notes are on the crystal's structure and ground state.", "The gap of a halide in r²SCAN is typically 25 to 35% too narrow, by our tests."], "values": {"static_permittivity": 11.1, "electronic_permittivity": 4.0, "ionic_permittivity": 7.14, "refractive_index": 2.0, "principal_refractive_indices": [1.966, 1.973, 2.063], "birefringence": 0.096, "reflectance_below_the_gap": 0.111, "electronic_polarisability_Å3_per_formula_unit": 15.7, "static_permittivity_tensor": [[9.21, 0, 0], [0, 10.4, 0], [0, 0, 13.8]], "electronic_permittivity_tensor": [[3.89, 0, 0], [0, 3.87, 0], [0, 0, 4.26]], "born_charges_e": [{"site": "Y", "mean": 3.63, "tensor": [[3.49, 0.42, -0.06], [0.32, 3.44, 0.16], [-0.05, 0.01, 3.97]]}, {"site": "N", "mean": -3.25, "tensor": [[-2.81, 0, -0.02], [0, -2.63, 0], [-0.13, 0, -4.32]]}, {"site": "Cl1", "mean": -1.31, "tensor": [[-0.77, 0, 0.04], [0, -1.92, 0], [0.07, 0, -1.25]]}, {"site": "Cl2", "mean": -1.35, "tensor": [[-1.7, -0.53, -0.29], [-0.68, -1.17, 0.01], [-0.33, 0.09, -1.18]]}], "infrared_active_frequencies_cm-1": [45, 58, 71, 97, 98, 111, 127, 129, 138, 141, 150, 157, 162, 179, 182, 200, 219, 237, 241, 246, 430, 432, 507, 538, 591], "permittivity_that_each_adds": [0.01, 0.51, 0.4, 0.56, 0.09, 0.0, 0.35, 0.6, 0.0, 0.26, 0.06, 0.16, 0.01, 0.88, 0.34, 0.26, 0.34, 0.06, 0.0, 0.74, 0.02, 1.03, 0.25, 0.22, 0.02], "other_optical_frequencies_cm-1": [54, 56, 58, 67, 74, 89, 97, 106, 114, 117, 124, 124, 125, 139, 139, 144, 150, 150, 159, 171, 172, 181, 184, 191, 196, 205, 221, 230, 230, 233, 248, 250, 256, 275, 296, 296, 321, 410, 411, 431, 432, 515, 631, 636], "highest_polar_longitudinal_frequency_cm-1": 609}, "structure": {"cell": {"a": 12.832, "b": 6.686, "c": 6.115}, "sites": [["Y", "8d", 0.0915, 0.1706, 0.0086], ["N", "4c", 0, 0.9869, 0.25], ["Cl", "4c", 0, 0.4922, 0.25], ["Cl", "8d", 0.2236, 0.1345, 0.3865]], "relaxed_in": "r²SCAN", "starting_structure": "a calculated one from the Materials Cloud three-dimensional crystals database, as copied in the data set Massive Atomic Diversity"}, "ground_state": {"method": "r²SCAN", "program": "dft", "energy_above_hull_meV_per_atom": 0, "magnetic_order": "none"}, "notes_on_the_results": {"notes": ["Of the 7.14 that the ions add to the mean permittivity, 1.03 comes from the vibration at 432 cm⁻¹ (kinetic energy 93% N), 0.88 from that at 179 cm⁻¹ (86% Cl and 14% Y) and 0.74 from that at 246 cm⁻¹ (83% Cl and 16% Y). The lowest vibration that adds 0.1 or more is at 58 cm⁻¹ (92% Cl), and adds 0.51. The polar vibrations' mean frequency, weighted by what each adds and taken over inverse squares, is 126 cm⁻¹.", "The lowest optical vibration's kinetic energy is 68% Y and 27% Cl, and the highest one's 99% N.", "The structure's symmetry forbids piezoelectricity."]}, "run_times": {"this_property": ["r²SCAN DFPT Γ-point phonons, permittivity and Born charges with their ground state (24 atoms, 18 k-points, further k-points of its own for the field's response): 79 s on 16 vCPUs (Intel Xeon)."]}}